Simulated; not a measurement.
{"formula": "Ca2LaGa6", "space_group": "P6/mmm", "property": "optical response and colour of a metal", "method": {"name": "r²SCAN", "program": "dft", "known_error": "In our tests on 21 metals, its reflectance near 633 nm missed the measured one by 4 percentage points in the median, but by 19 to 28 in copper, TiN and AuAl₂, and in an earlier test by 38 in VN."}, "notes": ["The spectrum is that of independent particles, without local fields or spin–orbit coupling. The free electrons' damping isn't calculated, but taken as 0.1 eV. The transitions between bands are smeared by 0.1 eV, and their lifetimes, which would smooth peaks and dips, are left out.", "A reflectance is a flat surface's at normal incidence, and the colour is that of its mirror reflection in daylight. They and ε are means over polarisations. The film is free-standing and has that mean ε, and the sunlight is AM1.5G. The sphere is far smaller than the wavelength, and a value for a range is a mean over photon energy. The dip is the lowest clear local minimum from 390 to 750 nm, and its place is only rough.", "r²SCAN misplaces the f levels of La, so the transitions from or to them are unreliable.", "The lowest plasmon is taken as the first energy at which ε₁ rises through zero with an ε₂ under 2, or under 5 if that zero is sharp. The strongest peak of energy loss can lie far higher. Over 8 eV ε₁ often grazes zero, so the plasmon can be many eV wide, and another zero could have counted. Its energy hasn't been tested against measurement."], "structure": {"cell": {"a": 7.357, "c": 4.475}, "sites": [["Ca", "2c", "1/3", "2/3", 0], ["La", "1a", 0, 0, 0], ["Ga", "6k", 0.334, 0, 0.5]], "relaxed_in": "r²SCAN", "starting_structure": "a calculated one from the Alexandria database"}, "values": {"unscreened_plasma_energy_of_free_electrons_eV": 2.86, "polarisation_of_plasmon_and_onset": "none, as they are those of the mean ε", "lowest_plasmon_eV": 13.1, "interband_onset_eV": null, "reflectance_percent": {"450 nm": 43, "550 nm": 44, "633 nm": 48, "650 nm": 47}, "permittivity_at_633_nm": {"ε1": -1.0, "ε2": 17}, "dip_in_reflectance": {"wavelength_nm": 480, "reflectance_percent": 38}, "interband_ε2": {"0.5 eV": 41, "0.75 eV": 23, "1 eV": 24, "1.25 eV": 21, "1.5 eV": 23, "2 eV": 15, "3 eV": 14, "5 eV": 8.9}, "plasmonic_quality_−ε1/ε2_at_633_nm": 0.06, "colour_CIELAB": {"L*": 72, "a*": 5, "b*": 1, "C*": 5}, "sunlight_absorbed_by_an_opaque_piece_percent": 50, "daylight_through_a_10_nm_film_percent": 35, "width_of_hyperbolic_range_eV": 0.0, "absorption_of_a_small_sphere_in_water_um2_per_um3": {"400 to 700 nm": 15, "700 to 1350 nm": 6.8}, "mean_interband_ε2_from_800_to_2500_nm": 25}, "ground_state": {"method": "r²SCAN", "program": "dft", "energy_above_hull_meV_per_atom": 16, "magnetic_order": "none"}, "notes_on_the_results": {"notes": ["The free electrons' plasma energy is 2.86 eV (2.8 across c and 2.9 along c). The mean ε₁ first rises through zero at 0.72 eV, but with an ε₂ of 25 that is too damped to count as a plasmon. The lowest zero that is sharp, or has little loss, is the plasmon at 13.10 eV.", "Up to 8 eV, the mean ε₂ of the transitions between bands has a local peak of 16 at 2.9 eV. It is already over 1 at 0.3 eV, the lowest energy that is looked at, so no onset is given. A clear window, in which it stays under 1 just above the plasmon, is looked for only where the plasmon lies under 5 eV.", "At 633 nm, by axis, ε is −3.6 + 22i across c and 4.0 + 5.7i along c. Depending on the polarisation, it reflects 58% across c and 26% along c, a contrast of 32 points.", "Between 0.5 and 5 eV, a small sphere of it in water absorbs with its most prominent peak at 2.44 eV, where its cross-section for each volume is 17 μm² per μm³ and ε is 0.55 + 11i for the polarisation that absorbs most. By 5 eV that cross-section has risen further, to 59. The sphere's plasmon needs ε₁ near −3.5 and a small ε₂.", "From 2.88 eV to 4.59 eV, ε₁ is negative for one polarisation and positive for another, and that is the widest of several such stretches. But to count as hyperbolic it has to be larger in size than ε₂ in both, and no such range is 0.05 eV wide. Within that stretch it comes nearest at 3.28 eV, where ε is −3.9 + 13i across c and 3.5 + 7.6i along c."]}, "run_times": {"this_property": ["r²SCAN single point with independent-particle optics (9 atoms, 360 k-points, 137 bands, k·p interpolation between the k-points): 1.9 min on 4 vCPUs (Intel Xeon)."]}}